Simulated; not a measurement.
{"formula": "TiNiSb", "space_group": "F-43m", "property": "relaxed structure and ground state", "method": {"name": "PBE+U (U = 6.2 eV on Ni)", "program": "dft", "in_general": "The crystal is relaxed with density functional theory in a plane-wave PAW code, using PBE+U, with spin. That is PBE, a GGA functional, with Dudarev's U of 2.4 eV on V, 2.8 eV on Cr, 3.9 eV on Mn, 3.5 eV on Fe, 3.32 eV on Co, 6.2 eV on Ni, 4.38 eV on Mo and 6.2 eV on W. DFT starts from a learned potential's guess (PET-MAD or PET-OMat) where that lies near the starting structure, and from the starting structure too where the guess goes far. A few collinear magnetic orders are tried wherever a moment survives, and the relaxation keeps the starting symmetry unless such an order, or an order of the orbitals, lowers it. All this is at 0 K, for perfectly ordered crystals, without zero-point energy, spin–orbit coupling or long-range dispersion forces. Each U acts on the metal's d orbitals, made orthogonal to its neighbours' orbitals. The values are those that Wang et al. use (2021, Sci. Rep. 11, 15496), but we refitted V's, Cr's and Fe's to measured enthalpies, since theirs act on other orbitals and are too strong on these. With a U the d electrons can settle in several states. So where a magnetic ion's electrons have a choice of orbitals, or a magnet has little or no gap, the DFT code searches for the lowest state within the cell. Where its orbitals have less symmetry than the crystal, the atoms are free to follow."}, "structure": {"cell": {"a": 5.955}, "sites": [["Ti", "4a", 0, 0, 0], ["Ni", "4c", 0.25, 0.25, 0.25], ["Sb", "4b", 0.5, 0.5, 0.5]], "relaxed_in": "PBE+U (U = 6.2 eV on Ni)", "starting_structure": "a measured one from the Crystallography Open Database", "before_relaxation": {"space_group": "F-43m", "cell": {"a": 5.878}, "sites": [["Ti", "4a", 0, 0, 0], ["Ni", "4c", 0.25, 0.25, 0.25], ["Sb", "4b", 0.5, 0.5, 0.5]]}}, "values": {"volume_Å3_per_atom": 17.6, "density_g_per_cm3": 7.18, "band_gap_eV": 0.0, "magnetic_order": "none"}, "measured": ["Measured at an unlisted temperature: a = 5.878 Å (Acta Physica Polonica, A 44, 147, 1973; COD 1539550). The relaxed volume is 4.0% larger."], "notes_on_the_results": {"notes": ["Relaxed TiNiSb: space group F-43m, 3 atoms in the primitive cell, 17.60 Å³ per atom, 7.18 g/cm³", "Neighbours: Ti has 4 Ni at 2.58 Å and 6 Sb at 2.98 Å. Ni has 4 Sb at 2.58 Å and 4 Ti at 2.58 Å. Sb has 4 Ni at 2.58 Å and 6 Ti at 2.98 Å.", "Formation energy: not given, since in PBE+U it is measured from an energy of Ni fitted to oxides and halides, which may not hold here. In our tests in r²SCAN+U such fitted energies put FeS₂, MoS₂, VN, WC and NiAl 0.3 to 0.6 eV per atom above their measured enthalpies.", "Energy above competing phases: not given, for the same reason.", "Magnetism: no moments.", "No state is clearly lower than this one, of those found from six collinear starts.", "Occupations of the d shells' natural orbitals, out of 1 for each spin, with U = 6.2 eV on Ni: Ni, 0.95 × 2, 0.89 × 3 in both spins.", "Band gap (PBE+U): none, so it is a metal. The density of states at the Fermi level, averaged over about 0.1 eV, is 0.98 per eV per atom."], "on_the_method": {"caveats": ["Formation energy: not given, since in PBE+U it is measured from an energy of Ni fitted to oxides and halides, which may not hold here. In our tests in r²SCAN+U such fitted energies put FeS₂, MoS₂, VN, WC and NiAl 0.3 to 0.6 eV per atom above their measured enthalpies."]}}, "run_times": {"this_calculation": ["PBE+U single point, 16 runs: from 3 s (3 atoms, 9×9×9 k-mesh, light settings) to 2.2 min (6 atoms, 2,048 k-points, spin-polarised) on 4 vCPUs, summing to 7.1 min.", "PBE+U relaxation, 2 runs (3 atoms): 7 s (9×9×9 k-mesh, 4 steps) and 41 s (16×16×16 k-mesh, 3 steps) on 4 vCPUs.", "PBE+U single point with band energies (3 atoms, 16×16×16 k-mesh, bands at 145 k-points): 8 s on 4 vCPUs (AMD EPYC).", "Together these used 32 vCPU-minutes."]}}